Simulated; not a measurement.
{"formula": "K3OBr", "space_group": "P4/mbm", "property": "orbital make-up of the electronic states", "method": {"name": "r²SCAN+rVV10, with Löwdin's projections of the states", "program": "our DFT code", "known_error": "In our tests on 61 crystals, our DFT code and VASP agreed within 0.05 eV on a centre and 1 point on a share nine times in ten, but another choice of orbitals often changes a share by 10 to 60% of itself, and typically moves a centre by 0.1 eV, or by 0.3 for an early metal's d and 0.7 for a metal's p."}, "notes": ["Our DFT code projects the states on free atoms' orbitals, made orthogonal by Löwdin's method, and our own script averages over energy, so counts and shares are approximate.", "A shell's centre is the mean energy of the middle 80% of its filled states, over all its element's atoms, and its marks are the means around their 10% and 90% points. Its count includes its share of the bonds, so a formally empty shell has one too.", "What a shell has below the lowest energy that is counted, as in the 2s bands of N, O and F, is left out, so its count can be short.", "Energies are from the valence-band top, and states are counted down to −12 eV, or −17 for K 3p. A shell may have gaps between its marks, so its centre is a mean and needn't be a level. Weight in a distant band can pull a mark far out, and the centre too.", "The shares of the highest filled and the lowest empty state are means over any states that are degenerate with them. Those within 0.3 eV can differ, since a flatter band nearby can outweigh that state.", "These states are calculated without spin–orbit coupling, which would split Br 4p.", "The remaining notes are on the crystal's structure and ground state.", "The gap in r²SCAN+rVV10 is typically 20 to 30% too narrow, by our tests."], "caution": "Some of these results are doubtful; see the notes after them.", "structure": {"cell": {"a": 7.261, "c": 5.176}, "sites": [["K", "2a", 0, 0, 0], ["K", "4h", 0.2249, 0.7249, 0.5], ["O", "2b", 0, 0, 0.5], ["Br", "2d", 0, 0.5, 0]], "relaxed_in": "r²SCAN+rVV10", "starting_structure": "a calculated one from the Alexandria database"}, "values": {"filled_shells": {"K 3p": {"electrons_per_atom": 6.0, "centre_eV": -14.01, "lower_mark_eV": -14.3, "upper_mark_eV": -13.4}, "O 2p": {"electrons_per_atom": 5.4, "centre_eV": -0.5, "lower_mark_eV": -0.9, "upper_mark_eV": -0.1}, "Br 4p": {"electrons_per_atom": 5.7, "centre_eV": -4.15, "lower_mark_eV": -4.3, "upper_mark_eV": -4.0}}, "shares_within_0.3_eV_of_the_valence_band_top_percent": {"O 2p": 93, "the rest": 7}, "shares_within_0.3_eV_of_the_conduction_band_bottom_percent": {"O 2p": 2, "Br 4p": 1, "the rest": 97}, "shares_of_the_highest_filled_state_percent": {"O 2p": 95, "the rest": 5}, "shares_of_the_lowest_empty_state_percent": {"the rest": 100}}, "ground_state": {"method": "r²SCAN+rVV10", "program": "our DFT code", "energy_above_hull_meV_per_atom": 3, "magnetic_order": "none"}, "notes_on_the_results": {"notes": ["The highest energy at which K 3p holds most of the states is −12.90 eV, and the next band begins 8.45 eV above that.", "The rest of the states lies in shells that aren't named, such as most elements' outer s, or in no orbital, as between the atoms. At the conduction-band bottom it is so large that the named shells are a poor description. Most metals' empty p shells aren't projected on, so their neighbours' counts and shares take in part of that weight."]}, "run_times": {"this_property": ["Our DFT code, r²SCAN+rVV10 single point with density of states (10 atoms, 80 k-points, 704-point k-mesh for the density of states): 14 s on 16 vCPUs (Intel Xeon)."]}}